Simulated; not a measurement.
{"formula": "Fe3Co", "space_group": "Fm-3m", "property": "barrier to an atom's migration", "of": {"atom": "Fe", "mechanism": "vacancy", "path": "the easiest"}, "method": {"name": "r²SCAN in a supercell, on paths from nudged elastic bands in the learned potential PET-OMat", "program": "The DFT code, with UPET 0.3.1 and ASE 3.30 for the paths", "known_error": "For vacancies in eight pure metals in our tests, plain r²SCAN missed measured barriers by 0.12 eV on average."}, "notes": ["The barrier is the least energy, above the lowest form of one isolated vacancy, at which the hops that were found join into an endless path. The energy to make the vacancy, its binding to other defects, and zero-point motion are left out.", "The supercell has 64 atoms and repeats every 9.8 Å, with the crystal's lattice held. The vacancy is neutral, since the crystal is a metal.", "The potential's own values and the size corrections come from structures that the learned potential PET-OMat relaxed and DFT didn't. The potential was trained on PBE.", "Each energy has its own size correction, for the strain between the defect and its periodic copies, which the potential finds in a cell of 256 atoms.", "For such a defect a potential can be much farther from DFT than for a simple ion in a salt. PET-OMat takes no spins as input, and learned mostly from parallel ones.", "An element's sites are numbered in the order in which the structure lists them.", "Fixed settings of the search for hops, unless a run says otherwise: BFGS relaxes the defect's forms to 0.015 eV/Å or for 150 steps, whichever comes first. A band starts with 5 to 9 images between its ends, and has springs of 1 eV/Å² and the improved tangent. FIRE moves it to 0.3 eV/Å or for 25 steps, and then, with its top image climbing and looser limits for the others, to 0.04 eV/Å or for 80 steps. A band that passes a resting place is split there. A top image that hasn't settled is then moved on its own, by BFGS. A hop is given up if its ends relax to other places, if over 0.12 eV/Å is left on its top image, or if an atom jumps over 2.2 Å between images. In a larger cell BFGS relaxes each form and saddle to 0.01 eV/Å or for 110 steps, with a saddle kept from moving along its band. Any band still running 120 minutes into the search is stopped, and so is any relaxation at 180 minutes.", "Fixed settings of DFT's correction of a hop: it takes up to 10 quasi-Newton steps, which start from the potential's force constants and move no atom over 0.2 Å. They end once the next is predicted to change the energy by under 0.02 eV, or 0.06 after the last that is allowed, and that change is added. A saddle whose first forces reach 0.15 eV/Å (rms) is also tested by a step off it, if any step is left.", "The remaining notes are on the crystal's structure and ground state.", "r²SCAN puts the magnetic metals Cr, Fe and Co too low in energy beside many of their compounds, so one that has been made can seem unstable, most of all where that element is among its competing phases.", "r²SCAN can give a metal moments that are too large, or that the real one lacks, and can choose the wrong order."], "caution": "Some of these results are doubtful; see the notes after them.", "values": {"barrier_eV": 1.06, "path_crosses_the_crystal": "in all three directions", "hops_calculated_in_DFT": [{"between": "Fe1 and Fe2", "length_Å": 2.46, "direction": "along ⟨111⟩", "saddle_above_the_lowest_form_eV": 1.06}], "neighbours_of_the_moving_atom": {"at_the_limiting_saddle": "6 Fe at 2.41 to 2.75 Å and 3 Co at 2.50 Å", "nearest_other_atom_there": "Fe at 3.13 Å", "nearest_Fe_there_had_they_not_moved": "2.32 to 2.81 Å", "nearest_Fe_when_it_is_on_its_lattice_site": "10 at 2.46 to 2.84 Å"}, "size_correction_in_the_barrier_eV": 0.02, "by_the_learned_potential_alone": {"barrier_eV": 0.96, "energies_along_the_limiting_hop_without_size_correction_eV": [0.0, 0.26, 0.62, 0.82, 0.94, 0.78, 0.6], "limiting_hop_bows_by_Å": 0.0}}, "structure": {"cell": {"a": 5.676}, "sites": [["Fe", "4a", 0, 0, 0], ["Fe", "8c", 0.25, 0.25, 0.25], ["Co", "4b", 0.5, 0.5, 0.5]], "relaxed_in": "r²SCAN", "starting_structure": "an ordered model of a disordered alloy, made by putting other elements into a structure from the Materials Project or the Crystallography Open Database and relaxing it with the learned potential PET-OMat"}, "ground_state": {"method": "r²SCAN", "program": "dft", "energy_above_hull_meV_per_atom": 17, "magnetic_order": "ferromagnetic"}, "notes_on_the_results": {"notes": ["As the potential relaxes it, without DFT, the vacancy is lowest at Fe1. It is 0.60 eV higher at Fe2.", "For the vacancy, DFT's energy is that of a structure which the potential relaxed and DFT didn't, since DFT's forces on it were already small. Only hops between Fe's own sites were tried, though in an alloy a path through another element's may be lower.", "The supercell's net moment is 153.4 μB with the vacancy at rest, and 153.8 at the saddle, where the moving Fe has 3.1. Each was started from one pattern of spins, and other states of the spins or orbitals, which weren't searched, could shift the barrier.", "On the potential's vacancy and saddle, r²SCAN found forces of 0.09 eV/Å (rms). Relaxing the saddle in r²SCAN moved atoms by up to 0.08 Å. That took 1 step for the saddle.", "In the supercell the potential has 0.94 eV for the saddle that limits its own easiest path, and on the same structures, with no atom moved, a second potential, MACE-MPA-0, has 0.93 eV.", "The search follows a limited number of forms and hops, and can miss a lower path. Of 2 candidate hops, 1 was followed to a saddle.", "The remaining notes are on the crystal's structure and ground state.", "Another structure of this formula, one from the Materials Project in space group P4/mmm, lies 11 meV per atom below the crystal."]}, "run_times": {"this_property": ["The learned potential PET-OMat, relaxations and nudged elastic bands for a vacancy's hops (63 atoms, at least 1 path, minima and saddles relaxed again with 255 atoms): 53 s on 16 vCPUs (AMD EPYC).", "The learned potential PET-OMat, finite-difference Hessian to precondition DFT's steps, 2 runs (63 atoms): 53 to 58 s each on 4 vCPUs (AMD EPYC).", "r²SCAN single point, 3 runs (63 atoms, 5×5×5 k-mesh, spin-polarised): 70 s to 4.6 min each on 16 vCPUs (AMD EPYC), summing to 9.1 min.", "Together these used 2.8 vCPU-hours."]}}